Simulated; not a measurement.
{"step": "Ru(acac)3* → Ru(acac)2* + acac*", "covered_by": "CH3*, 8 in the cell, or 5.0 a nm²", "abbreviations": {"acac": "acetylacetonate, C5H7O2"}, "face": "Ru(0001)", "about": "Part of a network of reactions for the thermal atomic layer deposition of Ru on itself. The slab was cut from the crystal at rev-vdW-DF2's lattice (a = 2.711, c = 4.276 Å), and is 6.4 Å thick, with its lowest 50% of atoms held. In rev-vdW-DF2's tests of this slab with Cl, CO and an adatom, a finer k-mesh than the energies' moved an energy of adsorption by up to 0.01 eV (0.5%), a wider cell (where the site was the same) by 0.01 eV (0.6%), and more held layers by 0.07 eV (3.3%), where the percentages are of those energies' mean size.", "method": "Plane-wave PAW DFT in our DFT code. rev-vdW-DF2 made the structures and vibrations, from starts that learned potentials proposed, and r²SCAN+rVV10, optB88-vdW and RPBE are single points on those structures. optB88-vdW is close kin to rev-vdW-DF2, so their agreement shows little. RPBE has no dispersion, so it binds large fragments too weakly, to the slab and to each other. A star marks what is adsorbed. Energies are electronic, with no zero-point energy unless they say so. PET-MAD ran with D3 dispersion. The slab is Ru100, with its lowest 50 atoms held, in a cell of 1.59 nm² by 27.5 Å, with a dipole correction. Its k-mesh is 2×2 shifted for structures and 3×3 shifted for energies, which are extrapolated from a Gaussian smearing of 0.2 eV. Each energy had a search for lower electronic states. rev-vdW-DF2's also tested for a magnet, and the other methods have spin only where it found one. In a bond or a structure the slab's atoms are marked (s) and the layer's (l), and z is from the slab's highest atom under the layer alone. Atoms count as bonded within 1.22 times the sum of their covalent radii plus 0.1 Å, and hollows of different stacking aren't told apart. Wavenumbers are with the slab held still, so by the reduced mass the stretch of a bond to one of its atoms is too low, by up to about half where that atom is much the lighter. The layer is held still too, so the stretch of a heavy atom's bond to one of its light atoms can be several times too low. The layer's copies are spectators, and whatever the equation names is added to them. Every structure has that same count, which stay whole on the slab but are arranged anew, and its energy is taken against the layer alone, as its own search arranged it, which needn't be the lowest way. What is added can squeeze the spectators into the rest of a small cell, which can cost more than on a wide face at this coverage. Only a metal atom that is added, bare or in a complex, may bond to spectators, and not if one of its ligands is their like. Any other bond to one counts as another species, and so as another step. Whether such a layer would form, or last at a process's temperature, isn't tested here. Each reactant and product is at its lowest found, in a cell of its own with the whole layer. But Ru(acac)3* was sought by landing the free molecule, so a lower form may lie behind a barrier. A path may pass through such a form, and the values still count from the given one.", "the_layer_alone_in_rev-vdW-DF2": {"copies_by_their_bonds": {"C to 3 Ru": 8}}, "search": "The learned potential PET-MAD began 32 scans, tried tops in 96 further arrangements of the spectators, and refined the lowest. DFT tried 3 of its lowest paths, and a lower one may exist. Moves between sites, of the spectators too, are taken to be faster than the step.", "known_errors": ["Against 15 barriers of small molecules on Ru, Rh, Ir and NiAl, derived from measurements (three are those of functionals that match molecular beams, one of them RPBE), the mean absolute error was 0.41 eV (46% of the mean size) in rev-vdW-DF2, 0.50 (55%) in r²SCAN+rVV10, 0.35 (39%) in optB88-vdW and 0.16 (18%) in RPBE. On average rev-vdW-DF2 put the 7 from the gas 0.56 eV (77%) too low, the 5 splittings on the surface 0.29 eV (31%) too low and the 3 recombinations 0.28 eV (22%) too high. In rev-vdW-DF2, 29 differences between them of over 0.2 eV (0.87 on average) were 58% off, and 86% had the right sign. So rev-vdW-DF2 missed our pass mark (0.2 eV and 25%, with differences under 50% off and 85% right in sign). RPBE met it. Trends between faces are barely tested. No measured case had a halogen, a precursor or a large ligand, or was on Mo or a silicide.", "In all 26 whole reactions that were checked against tabulated enthalpies (of metal halides, carbonyls and RuO₄), all four methods put the way from the gaseous precursor to the film too far uphill, by a mean 1.6 to 1.9 eV a molecule (47% to 57% of the mean size). Their spread doesn't show this error, and how it's shared among the steps is unknown.", "That check is of clean faces. Among spectators only two values were checked, water's binding among O on Ru and CO's barrier to burning among O on Rh (with 0.44 of a layer, against the measured 0.5), and the mean absolute error was 0.18 eV (20% of the mean size) in rev-vdW-DF2, 0.33 (37%) in r²SCAN+rVV10, 0.18 (21%) in optB88-vdW and 0.27 (30%) in RPBE. These are too few for a pass.", "A lower arrangement may exist. A fragment that is no step's reactant has seldom had such a start.", "Of 161 random states and tops on covered faces, a search twice as long from another seed found one lower by over 0.1 eV for 29 (18%), by 1.12 eV at most, and only a higher one for 25. It found one for 1 of the 2 that had none.", "In 14 random cases with no spin in the narrower cells, VASP's r²SCAN+rVV10 gave the saddles' heights over their two ends within 0.008 eV of this program's on average (1.0% of their mean size), and 0.04 eV at worst."], "outcome": "The top is a saddle that was converged on DFT's forces, with a negative curvature along its mode. DFT relaxations from its two sides gave the structures before and after it. Those could stop at 0.05 eV/Å, so either may be a shelf and no true minimum.", "top_above_the_reactants_eV": {"covered": {"rev-vdW-DF2": 2.01, "r²SCAN+rVV10": 2.11, "optB88-vdW": 1.81, "RPBE": 1.92, "range": "0.30 eV, 15% of their mean size (0.30 eV without RPBE)"}, "clean": {"rev-vdW-DF2": 0.41, "r²SCAN+rVV10": 0.45, "optB88-vdW": 0.37, "RPBE": 0.32}}, "top_above_the_free_molecule_eV": {"covered": {"rev-vdW-DF2": 0.86, "r²SCAN+rVV10": 0.48, "optB88-vdW": 0.21, "RPBE": 5.09, "range": "4.88 eV, 294% of their mean size (0.65 eV without RPBE)", "signs": "agree"}, "clean": {"rev-vdW-DF2": -2.89, "r²SCAN+rVV10": -3.43, "optB88-vdW": -2.86, "RPBE": 1.33}}, "rates": {"about": "By transition-state theory, at kT/h over the highest in free energy of the top and the two sides, with no tunnelling, diffusion or count of equivalent paths. Where two fragments meet, a constant is per site, and is to be multiplied by both coverages. The adsorbate's atoms vibrate harmonically on a rigid slab, with imaginary modes and those under 50 cm⁻¹ raised to that, which understates the entropy of what is loosely bound. They leave out the layer's own vibrations and the entropy of its arrangements. The products apart have no energy here, so no rise to them is counted.", "°C": [200, 300, 400], "forward": {"rev-vdW-DF2_zero_point_change_to_the_top_eV": -0.04, "rev-vdW-DF2_prefactor_over_the_top_at_300_°C_per_s": "4.1e+14", "log10_rate_constant_per_s": {"rev-vdW-DF2": [-6.5, -2.7, 0.0], "r²SCAN+rVV10": [-7.6, -3.6, -0.8], "optB88-vdW": [-4.4, -1.0, 1.4], "RPBE": [-5.5, -1.9, 0.6], "range": [3.2, 2.6, 2.2], "range_without_RPBE": [3.2, 2.6, 2.2]}}, "from_the_gas": {"about": "Of an ideal gas that is trapped at every collision, and then either leaves or takes this step, on 15 sites a nm². It assumes a free way to where the path begins, which may be a ready hole in the layer, so the real chance may be orders of magnitude lower.", "collisions_per_site_and_s_at_10_Pa": [4000.0, 3700.0, 3400.0], "log10_chance_per_collision_if_the_way_in_is_free": {"rev-vdW-DF2": [-17.9, -16.3, -15.2], "r²SCAN+rVV10": [-13.9, -13.0, -12.4], "optB88-vdW": [-11.0, -10.6, -10.3], "RPBE": [-63.0, -53.5, -46.9], "range": [52.0, 42.9, 36.6], "range_without_RPBE": [6.9, 5.7, 4.9]}}}, "in_rev-vdW-DF2": {"apart": {"Ru(acac)3*": "H to 1 Ru; O to 1 Ru (×3); C to 1 Ru (×3)"}, "along_the_path": {"before": {"eV_against_the_top_on_the_structures_mesh": -1.54, "parting_Ru1–O35_Å": 2.03, "bonded": "H to 1 Ru; O to 1 Ru (×3); C to 1 Ru (×3)"}, "top": {"eV_against_the_top_on_the_structures_mesh": 0.0, "parting_Ru1–O35_Å": 2.48, "bonded": "Ru to 1 Ru; C to 1 Ru (×2); O to 1 Ru (×2)"}, "after": {"eV_against_the_top_on_the_structures_mesh": -0.82, "parting_Ru1–O35_Å": 4.44, "bonded": "Ru to 3 Ru; O to 1 Ru (×2); C to 1 Ru (×2); O to 2 Ru"}}, "at_the_top": {"bonds_to_the_slab_Å": {"Ru1–Ru(s)": [2.72], "C34–Ru(s)": [2.27], "O35–Ru(s)": [2.03], "C36–Ru(s)": [2.25], "O43–Ru(s)": [2.08]}, "own_bonds_Å": {"C2–C6": 1.5, "Ru1–O7": 2.02, "C6–O7": 1.28, "C6–C8": 1.4, "C8–C10": 1.4, "C10–C11": 1.51, "Ru1–O15": 2.06, "C10–O15": 1.28, "C16–C20": 1.5, "Ru1–O21": 2.0, "C20–O21": 1.28, "C20–C22": 1.4, "C22–C24": 1.4, "C24–C25": 1.49, "Ru1–O29": 2.22, "C24–O29": 1.3, "C30–C34": 1.52, "C34–O35": 1.36, "C34–C36": 1.46, "C36–C38": 1.43, "C38–C39": 1.51, "C38–O43": 1.28}, "bader_charge_e": -0.84, "bader_charges_e": {"Ru1": 1.17, "C2": 0.02, "C6": 0.73, "O7": -1.06, "C8": -0.05, "C10": 0.73, "C11": 0.02, "O15": -1.06, "C16": 0.02, "C20": 0.73, "O21": -1.05, "C22": -0.05, "C24": 0.7, "C25": -0.01, "O29": -1.09, "C30": 0.01, "C34": 0.5, "O35": -1.04, "C36": -0.12, "C38": 0.77, "C39": 0.01, "O43": -1.11}, "work_function_eV": {"the_layer_alone": 3.79, "with_it": 3.21}, "wavenumbers_cm-1": "79i 39i 46 53 61 69 74 82 85 91 97 109 113 132 141 145 151 166 171 174 177 179 193 208 226 242 246 252 259 261 273 282 289 302 312 367 387 411 414 420 430 434 458 516 519 526 567 575 591 611 620 636 663 674 753 759 792 867 898 906 928 932 939 958 974 983 993 994 996 997 1007 1008 1009 1011 1013 1094 1174 1178 1185 1200 1259 1263 1322 1336 1337 1340 1342 1348 1350 1352 1364 1388 1396 1403 1406 1409 1416 1420 1422 1424 1427 1428 1437 1443 1492 1510 1511 1516 2743 2858 2901 2932 2943 2945 2946 2953 2992 3003 3004 3005 3012 3021 3037 3042 3047 3048 3048 3098 3109", "to_the_nearest_spectators_Å": ["H27–H(l) 2.02", "O7–H(l) 2.22", "O35–H(l) 2.24"], "structure_Å": "Ru1 0.00 0.00 2.74; C2 -3.52 0.35 5.23; H3 -3.77 0.02 6.25; H4 -3.53 1.45 5.18; H5 -4.30 -0.01 4.54; C6 -2.19 -0.18 4.78; O7 -1.66 0.47 3.81; C8 -1.61 -1.28 5.42; H9 -2.14 -1.69 6.28; C10 -0.39 -1.86 5.07; C11 0.16 -2.98 5.91; H12 -0.46 -3.17 6.80; H13 1.19 -2.74 6.23; H14 0.22 -3.90 5.31; O15 0.34 -1.55 4.06; C16 2.81 2.02 5.29; H17 2.48 2.09 6.33; H18 3.35 2.95 5.04; H19 3.49 1.17 5.18; C20 1.62 1.85 4.39; O21 1.55 0.72 3.78; C22 0.66 2.86 4.27; H23 0.74 3.70 4.97; C24 -0.33 2.94 3.29; C25 -1.30 4.08 3.38; H26 -1.45 4.53 2.39; H27 -2.27 3.67 3.71; H28 -0.98 4.84 4.10; O29 -0.50 2.12 2.29; C30 -1.84 -4.25 2.69; H31 -1.53 -5.29 2.85; H32 -2.12 -3.78 3.66; H33 -2.78 -4.25 2.10; C34 -0.73 -3.43 2.05; O35 -1.06 -2.11 1.96; C36 0.62 -3.91 2.30; H37 0.66 -4.87 2.83; C38 1.72 -3.03 2.57; C39 2.77 -3.37 3.61; H40 2.89 -2.49 4.26; H41 3.74 -3.55 3.11; H42 2.51 -4.24 4.21; O43 1.84 -1.89 2.01; Ru(s) 0.16 0.46 0.07; Ru(s) 0.17 -4.21 0.12; Ru(s) -1.19 -1.85 -0.05; Ru(s) 1.54 -1.84 -0.05; H(l) -3.68 4.31 2.42; H(l) -3.07 0.76 2.11; H(l) -3.13 -1.51 2.55"}}, "notes": ["On the clean face, the reactants are still whole on both sides of the saddle, so it only changes how they're bound.", "In RPBE the reactant lies above the free molecule at this structure, so barriers and rates from that state mean little there."], "run_times": ["a search for a fragment's layers with the learned potential PET-MAD (200 atoms): 6,570 s on 16 vCPUs (AMD EPYC).", "anneals by molecular dynamics, and relaxations with a learned potential, and not DFT (132 atoms): 77 s on one shared H100.", "relaxations with a learned potential, and not DFT (132 atoms): 1 s on one shared H100.", "rev-vdW-DF2 relaxation of a slab in our DFT code, 4 runs (132 atoms): 134 to 305 s each on 16 vCPUs (AMD EPYC, Intel Xeon).", "rev-vdW-DF2 single point on a slab in our DFT code, with a search for lower electronic states, 3 runs (132 atoms): 60 to 1,192 s each on 16 vCPUs (AMD EPYC).", "a search for a fragment's poses with the learned potential PET-MAD (143 atoms): 813 s on 16 vCPUs (AMD EPYC).", "a search for a step's saddles with the learned potential PET-MAD, 2 runs (143 to 175 atoms): 2,295 to 6,196 s each on 16 vCPUs (AMD EPYC).", "a search for a fragment's poses among spectators with the learned potential PET-MAD (175 atoms): 1,061 s on 16 vCPUs (Intel Xeon).", "rev-vdW-DF2 search for a saddle and its ends in our DFT code, with the learned potential PET-MAD choosing the steps (175 atoms): 10,535 s on 16 vCPUs (Intel Xeon).", "r²SCAN+rVV10 single point on a slab in our DFT code, with a search for lower electronic states, 2 runs (132 to 175 atoms): 427 to 621 s each on 16 vCPUs (AMD EPYC).", "optB88-vdW single point on a slab in our DFT code, with a search for lower electronic states, 2 runs (132 to 175 atoms): 156 to 161 s each on 16 vCPUs (AMD EPYC).", "RPBE single point on a slab in our DFT code, with a search for lower electronic states, 2 runs (132 to 175 atoms): 101 to 174 s each on 16 vCPUs (AMD EPYC).", "a run of our DFT code that needed more memory (175 atoms): 553 s on 16 vCPUs (Intel Xeon).", "rev-vdW-DF2 single point on a slab in our DFT code, with a search for lower electronic states (175 atoms): 692 s on 32 vCPUs (AMD EPYC).", "rev-vdW-DF2 force constants of an adsorbate by finite differences in our DFT code, 8 runs (175 atoms): 1,516 to 3,618 s each on 16 vCPUs (AMD EPYC, Intel Xeon)."]}